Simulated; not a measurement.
{"material": "P6₃/mmc NiAs(10-10) on P-62m Pt₂Ge(10-10)", "family": "joints between two conductors", "design": {"substrate": "Pt2Ge", "film": "NiAs", "fit": 1}, "method": "One abrupt interface between two stoichiometric slabs in vacuum, at 0 K, with the film strained to the substrate. Indices are on the axes of each space group's standard setting. Each crystal was relaxed beforehand in r²SCAN+rVV10 in VASP. The learned potential PET-MAD ranked its faces and endings, and with D3 chose the arrangement, and but for magnetic metals and some other magnets set the film's thinning and inner displacements and each slab's far face, which DFT holds as they are. r²SCAN+rVV10 in our DFT code (PAW, 480 eV, dipole correction) relaxed up to 6 Å on each side of the interface, and the same atoms of each slab alone, for up to three pairs of endings. The values are those of the pair with the highest work of separation less the cost of its two cuts, which is the potential's less what the bare slabs gain in DFT.", "check_against_measurements": {"summary": "The works were compared with published values for 30 pairs. The 6 pairs of solid elements, whose values rest on estimated surface energies, were 0.27 J/m² off (root mean square), but the 24 of a metal on a carbide, nitride or boride, mostly measured as liquid drops and then raised by 28% (the median by which the solid metals' calculated surface energies exceed their liquids' measured surface tensions), were 1.3 J/m² too high on average, and their differences hardly beat predicting none (1.15 against 1.26 J/m²). The work functions of 41 faces, nearly all of elements, were 0.31 eV off, and 0.11 eV too low on average. Works between other compounds, and the distance, are unchecked. About a fifth of the library was added after this comparison: most of its magnets, ordered alloys and semimetals, every crystal of over 24 atoms, and those with Pr, Nd or a noble gas.", "properties": {"work of separation": {"bar": "missed, with an error in a change of 1.18 J/m², against a bar of 0.45 and 1.44 for predicting no change", "least_change_taken_as_resolved": "1.45 J/m²"}, "contact potential": {"bar": "missed, with an error in a change of 0.41 eV, against a bar of 0.30 and 0.82 for predicting no change", "least_change_taken_as_resolved": "0.45 eV"}}}, "warnings": ["Nothing tests how far the two crystals would react in time, or whether this interface could be grown. Other faces, endings or oxygen contents can give very different values."], "caution": "Some of these results are doubtful; see the notes after them.", "substrate": {"formula": "Pt2Ge", "space_group": "P-62m", "lattice_lengths_A": [6.712, 6.712, 3.548], "face": "(10-10)", "cells_in_the_ending": 1, "outer_planes_before_relaxing": "PtGe, Pt at 0.6 Å, Pt₂Ge at 2.2 Å", "on_the_relaxed_bare_face": "each element's outermost atom lies at a depth of 0.0 Å for Ge and 0.1 Å for Pt", "bare_work_function_eV": 5.08}, "film": {"formula": "NiAs", "space_group": "P6_3/mmc", "lattice_lengths_A": [3.593, 3.593, 4.999], "face": "(10-10)", "cells_in_the_ending": 1, "outer_planes_before_relaxing": "As, Ni₂ at 1.0 Å, As at 2.1 Å", "on_the_relaxed_bare_face": "each element's outermost atom lies at a depth of 0.0 Å for As and 1.1 Å for Ni", "note": "The lattice lengths are the unstrained crystal's, and the bare levels the strained film's.", "bare_work_function_eV": 5.09}, "fit": "4 cells of NiAs(10-10) on 3 of Pt₂Ge(10-10), with [1-210] along [0001], in 71.4 Å² and 118 atoms; the film is strained by +0.7% and −1.3% in the plane and +0.4% along its normal", "values": {"work_of_separation_J_per_m2": 2.16, "shortest_distance_across_A": 2.41, "contact_potential_eV": 0.01}, "standard_errors": {}, "definitions": {"work_of_separation_J_per_m2": "The energy to part the interface into two relaxed slabs, with the film still strained.", "shortest_distance_across_A": "The shortest distance between an atom of the substrate and one of the film.", "contact_potential_eV": "The film's work function less the substrate's, on the bare faces that join."}, "search": ["the learned potential PET-MAD, with D3's dispersion, relaxed 32 placings, and has a work of separation of 2.34 J/m² for this one", "Pt₂Ge ends, before relaxing and in one cell of its face, in PtGe, Pt at 0.6 Å, Pt₂Ge at 2.2 Å", "NiAs ends, before relaxing and in one cell of its face, in As, Ni₂ at 1.0 Å, As at 2.1 Å"], "other_endings": [], "bonding": "shortest distance across 2.41 Å (As–Pt, the film's atom first); contacts within 1.17 times their covalent radii and 0.7 Å of both atoms' shortest: As–Pt 14.0 per nm² at 2.41–2.77 Å, As–Ge 1.4 per nm² at 2.45 Å, Ni–Pt 9.8 per nm² at 2.59–2.84 Å", "structure": {"cell_A": [[3.548, 0.0, 0.0], [0.0, 20.135, 0.0], [0.0, 0.0, 36.0]], "symbols": "Pt Ge Pt Pt Pt Ge Pt Ge Pt Pt Ge Pt Pt Pt Ge Pt Ge Pt Pt Ge Pt Pt Pt Ge Pt Ge Pt Pt Ge Pt Pt Pt Ge Pt Ge Pt Pt Ge Pt Pt Pt Ge Pt Ge Pt Pt Ge Pt Pt Pt Ge Pt Ge Pt As Ni Ni As As Ni Ni As As Ni Ni As As Ni Ni As As Ni Ni As As Ni Ni As As Ni Ni As As Ni Ni As As Ni Ni As As Ni Ni As As Ni Ni As As Ni Ni As As Ni Ni As As Ni Ni As As Ni Ni As As Ni Ni As", "substrate_atoms": 54, "positions_from_the_learned_potential_A": [[3.51, 1.51, 6.59], [1.74, 6.39, 6.57], [1.74, 3.82, 6.93], [3.51, 5.72, 8.27], [1.74, 1.29, 8.72], [3.52, 3.21, 8.54], [1.74, 4.24, 10.17], [1.85, 20.01, 10.6], [3.53, 2.06, 10.81], [0.02, 5.5, 12.08], [1.73, 3.3, 12.38], [1.78, 0.91, 12.78], [0.02, 2.47, 14.35], [1.81, 4.78, 14.28], [0.01, 20.03, 14.3], [1.79, 0.54, 15.93], [1.8, 2.96, 16.18], [0.03, 4.59, 16.55], [3.51, 8.22, 6.59], [1.74, 13.1, 6.57], [1.74, 10.53, 6.93], [3.51, 12.43, 8.27], [1.74, 8.0, 8.72], [3.52, 9.92, 8.54], [1.74, 10.95, 10.17], [1.85, 6.58, 10.6], [3.53, 8.77, 10.81], [3.53, 12.01, 12.2], [1.76, 10.07, 12.46], [1.78, 7.69, 12.82], [3.54, 9.05, 14.63], [1.75, 11.31, 14.57], [0.04, 6.57, 14.38], [1.83, 7.02, 16.16], [1.76, 9.44, 16.29], [3.53, 12.63, 16.93], [3.51, 14.93, 6.59], [1.74, 19.82, 6.57], [1.74, 17.24, 6.93], [3.51, 19.14, 8.27], [1.74, 14.71, 8.72], [3.52, 16.63, 8.54], [1.74, 17.66, 10.17], [1.85, 13.3, 10.6], [3.53, 15.49, 10.81], [0.01, 18.86, 12.08], [1.77, 16.63, 12.41], [1.75, 14.17, 12.86], [3.53, 15.9, 14.23], [1.77, 18.19, 14.38], [3.53, 13.15, 14.48], [1.76, 14.43, 15.81], [3.54, 17.42, 16.06], [1.77, 18.23, 17.49], [3.53, 18.24, 29.43], [1.76, 19.46, 28.36], [1.76, 17.03, 28.36], [3.53, 15.73, 27.54], [1.76, 18.25, 26.37], [3.53, 19.51, 25.39], [3.53, 16.98, 25.39], [1.76, 15.73, 24.35], [3.53, 18.25, 23.33], [1.76, 19.49, 22.34], [1.76, 16.98, 22.31], [3.53, 15.72, 21.2], [1.76, 18.17, 20.22], [3.54, 19.48, 19.31], [3.53, 16.92, 19.18], [1.76, 15.57, 17.97], [3.53, 13.21, 29.43], [1.76, 14.43, 28.36], [1.76, 11.99, 28.36], [3.53, 10.7, 27.54], [1.76, 13.21, 26.37], [3.53, 14.48, 25.39], [3.53, 11.95, 25.39], [1.76, 10.7, 24.35], [3.53, 13.21, 23.33], [1.76, 14.49, 22.29], [1.76, 11.97, 22.31], [3.53, 10.69, 21.33], [1.75, 13.33, 20.25], [3.53, 14.45, 19.11], [3.52, 11.98, 19.45], [1.75, 11.17, 18.03], [3.53, 8.18, 29.43], [1.76, 9.39, 28.36], [1.76, 6.96, 28.36], [3.53, 5.66, 27.54], [1.76, 8.18, 26.37], [3.53, 9.44, 25.39], [3.53, 6.91, 25.39], [1.76, 5.66, 24.35], [3.53, 8.18, 23.33], [1.76, 9.45, 22.31], [1.76, 6.94, 22.22], [3.53, 5.64, 21.25], [1.77, 8.29, 20.17], [3.55, 9.53, 19.32], [3.54, 6.99, 19.32], [1.76, 5.74, 18.2], [3.53, 3.14, 29.43], [1.76, 4.36, 28.36], [1.76, 1.93, 28.36], [3.53, 0.63, 27.54], [1.76, 3.15, 26.37], [3.53, 4.41, 25.39], [3.53, 1.88, 25.39], [1.76, 0.63, 24.35], [3.53, 3.15, 23.33], [1.76, 4.41, 22.32], [1.76, 1.89, 22.25], [3.53, 0.56, 21.32], [1.75, 3.21, 20.19], [3.52, 4.47, 19.2], [3.53, 1.87, 19.39], [1.76, 0.66, 18.33]], "relaxed_positions_A": [[3.51, 1.51, 6.59], [1.74, 6.39, 6.57], [1.74, 3.82, 6.93], [3.51, 5.72, 8.27], [1.74, 1.29, 8.72], [3.52, 3.21, 8.54], [1.74, 4.24, 10.17], [1.85, 20.01, 10.6], [3.53, 2.06, 10.81], [0.02, 5.49, 12.07], [1.76, 3.26, 12.37], [1.76, 0.87, 12.78], [0.0, 2.47, 14.31], [1.78, 4.76, 14.25], [-0.01, 20.01, 14.34], [1.77, 0.57, 15.94], [1.78, 2.97, 16.19], [0.01, 4.57, 16.5], [3.51, 8.22, 6.59], [1.74, 13.1, 6.57], [1.74, 10.53, 6.93], [3.51, 12.43, 8.27], [1.74, 8.0, 8.72], [3.52, 9.92, 8.54], [1.74, 10.95, 10.17], [1.85, 6.58, 10.6], [3.53, 8.77, 10.81], [3.53, 12.01, 12.22], [1.76, 10.07, 12.47], [1.76, 7.7, 12.81], [3.53, 9.08, 14.63], [1.75, 11.36, 14.56], [0.01, 6.55, 14.37], [1.78, 7.07, 16.09], [1.76, 9.5, 16.29], [3.53, 12.63, 16.96], [3.51, 14.93, 6.59], [1.74, 19.82, 6.57], [1.74, 17.24, 6.93], [3.51, 19.14, 8.27], [1.74, 14.71, 8.72], [3.52, 16.63, 8.54], [1.74, 17.66, 10.17], [1.85, 13.3, 10.6], [3.53, 15.49, 10.81], [0.0, 18.83, 12.11], [1.76, 16.65, 12.41], [1.75, 14.19, 12.82], [3.53, 15.89, 14.25], [1.76, 18.16, 14.38], [3.53, 13.23, 14.48], [1.76, 14.4, 15.83], [3.54, 17.4, 16.08], [1.76, 18.24, 17.51], [3.53, 18.24, 29.47], [1.76, 19.45, 28.4], [1.76, 17.02, 28.39], [3.53, 15.72, 27.58], [1.76, 18.24, 26.41], [3.53, 19.51, 25.43], [3.53, 16.97, 25.43], [1.76, 15.72, 24.39], [3.53, 18.24, 23.37], [1.76, 19.5, 22.37], [1.76, 16.97, 22.33], [3.53, 15.71, 21.2], [1.76, 18.19, 20.27], [3.53, 19.49, 19.34], [3.53, 16.95, 19.21], [1.76, 15.59, 17.98], [3.53, 13.2, 29.47], [1.76, 14.42, 28.4], [1.76, 11.99, 28.39], [3.53, 10.69, 27.58], [1.76, 13.21, 26.41], [3.53, 14.47, 25.43], [3.53, 11.94, 25.43], [1.76, 10.69, 24.39], [3.53, 13.21, 23.37], [1.76, 14.49, 22.32], [1.76, 11.98, 22.36], [3.53, 10.69, 21.34], [1.75, 13.34, 20.26], [3.53, 14.45, 19.08], [3.53, 11.99, 19.47], [1.75, 11.17, 18.08], [3.53, 8.17, 29.47], [1.76, 9.39, 28.4], [1.76, 6.95, 28.39], [3.53, 5.65, 27.58], [1.76, 8.17, 26.41], [3.53, 9.44, 25.43], [3.53, 6.91, 25.43], [1.76, 5.66, 24.39], [3.53, 8.17, 23.37], [1.76, 9.45, 22.34], [1.76, 6.92, 22.26], [3.53, 5.61, 21.27], [1.76, 8.31, 20.21], [3.54, 9.55, 19.29], [3.54, 7.0, 19.42], [1.75, 5.83, 18.18], [3.53, 3.14, 29.47], [1.76, 4.35, 28.4], [1.76, 1.92, 28.39], [3.53, 0.62, 27.58], [1.76, 3.14, 26.41], [3.53, 4.4, 25.43], [3.53, 1.87, 25.43], [1.76, 0.62, 24.39], [3.53, 3.14, 23.37], [1.76, 4.4, 22.35], [1.76, 1.89, 22.27], [3.53, 0.58, 21.33], [1.75, 3.25, 20.19], [3.52, 4.51, 19.13], [3.53, 1.91, 19.41], [1.75, 0.66, 18.35]], "largest_force_eV_per_A": 0.071}, "notes_on_the_results": {"warnings": ["The joined cell has rearranged, moving an atom of Pt in Pt₂Ge by 2.1 Å, and another search could end elsewhere."]}, "run_times": ["structure search with the learned potential PET-MAD and D3 (118 atoms): 174 s on 16 vCPUs (Intel Xeon).", "r²SCAN+rVV10 relaxation of a slab in our DFT code, 3 runs (54 to 118 atoms): 159 to 684 s each on 16 vCPUs (AMD EPYC).", "r²SCAN+rVV10 single point of a slab in our DFT code, 3 runs (54 to 118 atoms): 126 to 351 s each on 16 vCPUs (AMD EPYC)."]}